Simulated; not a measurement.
{"material": "amorphous Ge₃₅S₆₅", "family": "infrared chalcogenide glasses", "design": {"base": "S", "second": "Ge", "second_percent": 35, "third": null, "third_percent": 0, "fourth": null, "fourth_percent": 0}, "nominal_atomic_percent": {"Ge": 35.0, "S": 65.0}, "method": "One cell of this glass, which learned potentials quenched from the melt and DFT then relaxed. One cell's values scatter about the glass's. The melts were cooled under a load, which was chosen to bring six trial glasses near their measured densities. So fast a quench leaves more disorder than a real glass has, and the composition may really crystallise or unmix. VASP then calculated the cells in r²SCAN+rVV10 at one k-point, without spin. A cell counts as relaxed if no force is over 0.15 eV/Å. A learned potential proposes how the ions follow a strain or a field, and directions in which it slides are pinned. That can leave one cell's modulus a fifth too high. The moduli are Voigt's averages, an upper bound. Neighbours are counted within 0.4 Å of the sum of their covalent radii but not across four-membered rings, and their means are over the atoms. The mean bond length averages each kind of bond's median. The formation energy is from the elements' crystals and molecules, whose runs had their own cutoff and k-meshes, with no correction. The electrons' responses are plain r²SCAN's. The spectrum is of independent electrons on a finer mesh, with the empty bands raised by HSE06's shift. Tauc's line is fitted where α is 100,000 to 400,000 per cm. The index is at 1550 nm, from that spectrum alone. The index leaves out the defects' absorption, below the Tauc gap or under 0.25 eV in r²SCAN. A nearly gapless cell's index can be a fifth from the others'.", "check_against_measurements": {"summary": "Against measurements on chalcogenide films and glasses, this method's mean error, and its root-mean-square error in a change, were: density 3% low and 4% (32 cases, and 1 with no value); Young's modulus 14% low and 20% (32 cases); index 7% high and 11% (18 cases); dielectric constant κ 4% high and 24% (8 cases, and 2 with no value); Tauc gap 22% low and 29% (27 cases). Over amorphous materials of all sorts, they were 1% high and 2% for 50 bond lengths, and 1% high and 13% for 53 coordination numbers. Between like materials the Tauc gap did no better than predicting no change. There were too few cases to judge dielectric constant κ. No formation energy or thermal conductivity was compared.", "properties": {"density": {"bar": "met", "least_change_taken_as_resolved": "10%"}, "Young's modulus": {"bar": "missed, with an error in a change of 20%, against a bar of 13% and 44% for predicting no change", "least_change_taken_as_resolved": "22%"}, "refractive index": {"bar": "missed, with an error in a change of 11%, against a bar of 3.5% and 22% for predicting no change", "least_change_taken_as_resolved": "13%"}, "mean bond length": {"bar": "missed, with an error in a change of 2.7% among films, against a bar of 2% and 22% for predicting no change", "least_change_taken_as_resolved": "4%"}, "mean coordination number": {"bar": "missed, with an error in a change of 13% (15% among films), against a bar of 10% and 69% for predicting no change", "least_change_taken_as_resolved": "17%"}}, "failed": {"Tauc gap, between like materials": "an error in a change of 29%, against a bar of 9% and 24% for predicting no change"}}, "atoms_in_the_cell": {"Ge": 35, "S": 65}, "density_g_per_cm3": 2.75, "youngs_modulus_gpa": 19.212, "mean_coordination": 2.64, "mean_bond_length_angstrom": 2.239, "formation_energy_ev_per_atom": -0.288, "static_dielectric_constant": 7.098, "refractive_index": 2.125, "tauc_gap_ev": 2.212, "bulk_modulus_gpa": 13.873, "shear_modulus_gpa": 7.569, "electronic_dielectric_constant": 4.558, "hse06_gap_between_levels_at_gamma_ev": 2.301, "failures": [], "structure_from_the_learned_potential": {"cubic_cell_side_angstrom": 13.976, "positions_angstrom": {"Ge": [[6.826, 8.327, 7.861], [9.694, 13.798, 6.259], [0.296, 11.023, 12.38], [12.088, 1.099, 2.324], [8.822, 11.444, 12.587], [3.937, 5.066, 7.478], [6.308, 2.803, 11.834], [10.376, 9.011, 2.987], [2.544, 11.323, 3.326], [3.937, 2.643, 5.819], [12.77, 12.559, 7.712], [3.398, 8.677, 7.951], [6.273, 0.031, 5.702], [8.801, 10.672, 6.604], [11.557, 2.608, 5.3], [7.12, 5.82, 13.147], [1.421, 13.267, 9.542], [8.502, 8.515, 0.812], [11.882, 13.447, 13.162], [1.194, 7.138, 2.421], [1.088, 8.12, 10.789], [10.038, 3.833, 11.961], [1.957, 8.393, 13.864], [6.583, 5.536, 9.762], [5.178, 10.39, 5.403], [6.859, 13.479, 12.823], [12.577, 6.96, 4.568], [11.819, 12.033, 4.142], [13.806, 3.993, 3.139], [0.544, 1.843, 11.667], [3.731, 0.137, 3.506], [13.027, 4.906, 10.751], [3.694, 0.272, 11.868], [11.519, 5.114, 7.652], [12.717, 7.964, 8.095]], "S": [[10.497, 2.234, 3.419], [13.312, 6.084, 6.535], [7.661, 3.625, 10.219], [7.74, 1.552, 12.964], [1.725, 9.526, 9.218], [10.619, 12.42, 11.655], [5.418, 4.315, 5.987], [6.368, 8.512, 5.69], [6.002, 0.159, 3.522], [7.982, 12.376, 0.429], [12.683, 11.073, 5.914], [5.152, 8.775, 9.265], [8.435, 9.574, 8.633], [1.083, 12.802, 7.447], [9.216, 9.287, 12.784], [12.384, 1.412, 12.131], [2.766, 13.158, 1.822], [3.146, 7.976, 1.714], [12.325, 3.588, 9.063], [1.123, 1.491, 9.579], [11.581, 0.908, 6.787], [2.918, 12.848, 5.079], [4.883, 10.605, 3.286], [12.125, 5.457, 3.002], [2.28, 10.536, 13.261], [6.464, 11.908, 6.576], [2.92, 6.899, 6.733], [1.77, 5.018, 2.836], [13.557, 2.555, 1.453], [10.655, 0.182, 0.901], [10.697, 8.061, 5.006], [4.652, 0.877, 6.969], [13.711, 12.209, 10.582], [13.445, 12.175, 0.109], [13.732, 2.99, 5.132], [5.357, 4.434, 13.026], [7.38, 6.15, 7.807], [7.242, 7.019, 11.26], [13.298, 9.058, 11.795], [10.353, 7.43, 1.414], [4.384, 5.154, 9.661], [7.271, 12.117, 11.105], [3.165, 2.299, 3.772], [0.221, 6.467, 9.529], [1.947, 0.937, 13.097], [8.921, 4.744, 13.796], [3.356, 12.611, 10.381], [4.792, 1.751, 10.616], [3.24, 10.339, 6.514], [11.888, 10.543, 2.476], [8.038, 1.284, 6.274], [0.727, 4.051, 11.936], [4.809, 13.423, 13.576], [6.613, 7.339, 0.73], [13.962, 7.647, 0.62], [2.618, 7.207, 12.087], [10.699, 6.902, 8.566], [11.435, 5.709, 11.998], [10.203, 4.185, 6.161], [2.378, 3.514, 7.151], [9.607, 12.401, 7.925], [9.721, 12.807, 4.254], [0.38, 8.241, 4.183], [8.318, 9.807, 2.628], [13.266, 13.638, 3.536]]}}, "structure_relaxed_by_dft": {"cubic_cell_side_angstrom": 14.083, "positions_angstrom": {"Ge": [[6.863, 8.364, 7.853], [9.741, 13.878, 6.321], [0.3, 11.077, 12.515], [12.148, 1.148, 2.364], [8.91, 11.574, 12.71], [3.957, 5.078, 7.572], [6.395, 2.836, 11.878], [10.458, 9.121, 3.022], [2.519, 11.391, 3.245], [3.911, 2.611, 5.933], [12.931, 12.693, 7.758], [3.447, 8.729, 7.992], [6.255, 14.071, 5.758], [8.841, 10.721, 6.595], [11.578, 2.631, 5.359], [7.263, 5.893, 13.164], [1.462, 13.293, 9.693], [8.609, 8.612, 0.81], [11.991, 13.562, 13.285], [1.164, 7.181, 2.458], [1.133, 8.184, 10.868], [10.164, 3.902, 11.968], [1.94, 8.427, 13.993], [6.657, 5.573, 9.783], [5.181, 10.462, 5.404], [6.913, 13.597, 12.922], [12.659, 7.069, 4.619], [11.905, 12.166, 4.178], [13.85, 4.048, 3.243], [0.554, 1.836, 11.731], [3.694, 0.124, 3.558], [13.213, 4.941, 10.736], [3.736, 0.309, 12.019], [11.624, 5.164, 7.68], [12.837, 8.022, 8.156]], "S": [[10.537, 2.268, 3.456], [13.41, 6.156, 6.575], [7.726, 3.639, 10.228], [7.821, 1.566, 13.007], [1.787, 9.597, 9.301], [10.659, 12.634, 11.763], [5.432, 4.26, 6.108], [6.381, 8.572, 5.688], [5.98, 0.177, 3.583], [8.041, 12.505, 0.44], [12.879, 11.235, 5.915], [5.212, 8.8, 9.301], [8.478, 9.617, 8.623], [1.152, 12.733, 7.605], [9.42, 9.438, 12.938], [12.516, 1.462, 12.319], [2.755, 13.309, 1.813], [3.133, 7.981, 1.736], [12.508, 3.625, 9.05], [1.099, 1.405, 9.641], [11.607, 0.94, 6.848], [2.85, 12.879, 5.058], [4.912, 10.665, 3.28], [12.178, 5.528, 3.089], [2.283, 10.583, 13.408], [6.475, 11.968, 6.603], [2.958, 6.924, 6.801], [1.719, 5.07, 2.966], [13.619, 2.632, 1.53], [10.751, 0.216, 0.909], [10.778, 8.19, 5.061], [4.608, 0.799, 7.033], [13.827, 12.309, 10.747], [13.518, 12.23, 0.123], [13.764, 3.017, 5.227], [5.492, 4.504, 13.065], [7.415, 6.176, 7.801], [7.387, 7.063, 11.259], [13.438, 9.098, 11.894], [10.454, 7.526, 1.452], [4.447, 5.214, 9.751], [7.328, 12.194, 11.226], [3.118, 2.286, 3.889], [0.302, 6.533, 9.558], [1.947, 0.958, 13.2], [9.095, 4.877, 13.818], [3.405, 12.708, 10.573], [4.812, 1.777, 10.726], [3.259, 10.404, 6.559], [11.969, 10.668, 2.514], [8.041, 1.224, 6.353], [0.786, 4.055, 11.933], [4.871, 13.584, 13.734], [6.735, 7.412, 0.651], [14.045, 7.67, 0.633], [2.623, 7.244, 12.209], [10.813, 6.951, 8.62], [11.603, 5.737, 11.987], [10.259, 4.238, 6.224], [2.375, 3.531, 7.275], [9.676, 12.425, 7.945], [9.793, 12.909, 4.298], [0.346, 8.353, 4.19], [8.384, 9.892, 2.641], [13.338, 13.795, 3.573]]}}, "run_times": ["melt and quench on a learned NEP in LAMMPS, and an anneal on PET-MAD-S 1.6, 6 runs (100 atoms): 862 to 2,202 s each on 4 vCPUs (AMD EPYC, Intel Xeon).", "r²SCAN+rVV10 relaxation in VASP, 6 runs (100 atoms): 244 to 1,373 s each on 16 vCPUs (AMD EPYC, Intel Xeon).", "r²SCAN response to a field in VASP, 4 runs (100 atoms): 1,299 to 2,143 s each on 16 vCPUs (AMD EPYC, Intel Xeon).", "r²SCAN+rVV10 force constants in VASP, 4 runs (100 atoms): 427 to 1,240 s each on 16 vCPUs (AMD EPYC, Intel Xeon).", "r²SCAN+rVV10 elastic constants in VASP, 6 runs (100 atoms): 688 to 1,077 s each on 16 vCPUs (AMD EPYC, Intel Xeon).", "HSE06 levels in VASP, 4 runs (100 atoms): 141 to 526 s each on 16 vCPUs (AMD EPYC, Intel Xeon).", "r²SCAN optical spectrum in VASP, 4 runs (100 atoms): 365 to 1,320 s each on 16 vCPUs (AMD EPYC, Intel Xeon)."]}